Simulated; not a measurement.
{"series": "A free film of monoclinic (P2₁/c) Hf0.5Zr0.5O2 with (010) faces, 6 layers of cations thick, at its crystal's own lattice, bare", "what_changes": "the cell, in which a larger one allows more reconstructions", "about": "These values are gathered from the members' own records, and the series may have further members that aren't given here. A pair of members is compared in the methods that have both. The methods disagree on it if two put it in opposite orders, each by more than any stated margin, and it's otherwise too close to tell if one is within that margin. Signs are counted likewise. A percentage is null where the mean size is within the margin. Agreement between methods doesn't show that they're right.", "quantities": [{"quantity": "the mean surface energy of its two faces, in J/m²", "methods_and_checks": ["Single points, in VASP unless another code is named, on r²SCAN+rVV10 structures that the learned potential PET-MAD searched, at 0 K with static nuclei. One-shot HSE06 is HSE06's energy and levels on r²SCAN+rVV10's orbitals, without self-consistency. r²SCAN+rVV10's bare surface energies, as means over Wulff shapes, against 17 measured on oxides, nearly all by calorimetry on powders: 28% off on average (our mark is 25%), and 7 are too large in size; the changes between them are 79% off (mark 50%), and 37 of 49 go the right way. This missed our marks. The measurements disagree too: monoclinic ZrO2 has 3.45 J/m² by its heat of solution (Radha et al., 2009), and 1.93 by that of adsorbing water (Drazin and Castro, 2015). r²SCAN+rVV10's shifts of the outer atoms, against 18 from diffraction on TiO2, Al2O3, MgO and ZnO: 64% off on average (our mark is 40%), and 12 are too large in size; 16 of 18 have the right sign. This missed our marks. A search with twice the effort, from another seed, found a lower form, by over 0.02 J/m², in 0 of 40 bare films that keep their phase. The largest gain was 0.00 J/m², or 0% of their mean surface energy. The records give the forms so found, but a film with no such start may have missed as much."], "members": [{"member": "1×1", "r²SCAN+rVV10": 1.688, "r²SCAN": 1.465, "PBEsol": 1.396, "LDA": 1.647, "one-shot HSE06": 1.356, "HSE06": 1.355}, {"member": "1×2", "r²SCAN+rVV10": 1.688, "r²SCAN": 1.464, "PBEsol": 1.396, "LDA": 1.648, "one-shot HSE06": 1.354, "HSE06": 1.354}, {"member": "2×1", "r²SCAN+rVV10": 1.688, "r²SCAN": 1.464, "PBEsol": 1.396, "LDA": 1.648, "one-shot HSE06": 1.356, "HSE06": 1.355}], "agreement": {"margin": 0.02, "all methods": {"on_each_member's_sign": {"agree": 3, "disagree": 0}, "on_each_pair's_order": {"agree": 0, "disagree": 0, "too_close_to_tell": 3}}, "r²SCAN against r²SCAN+rVV10": {"on_each_member's_sign": {"agree": 3, "disagree": 0}, "on_each_pair's_order": {"agree": 0, "disagree": 0, "too_close_to_tell": 3}, "mean_difference": -0.224, "mean_absolute_difference_as_percent_of_the_mean_size": 13.3, "mean_absolute_difference_in_changes_between_members_as_percent_of_their_mean_size": null}, "PBEsol against r²SCAN+rVV10": {"on_each_member's_sign": {"agree": 3, "disagree": 0}, "on_each_pair's_order": {"agree": 0, "disagree": 0, "too_close_to_tell": 3}, "mean_difference": -0.292, "mean_absolute_difference_as_percent_of_the_mean_size": 17.3, "mean_absolute_difference_in_changes_between_members_as_percent_of_their_mean_size": null}, "LDA against r²SCAN+rVV10": {"on_each_member's_sign": {"agree": 3, "disagree": 0}, "on_each_pair's_order": {"agree": 0, "disagree": 0, "too_close_to_tell": 3}, "mean_difference": -0.0403, "mean_absolute_difference_as_percent_of_the_mean_size": 2.4, "mean_absolute_difference_in_changes_between_members_as_percent_of_their_mean_size": null}, "one-shot HSE06 against r²SCAN+rVV10": {"on_each_member's_sign": {"agree": 3, "disagree": 0}, "on_each_pair's_order": {"agree": 0, "disagree": 0, "too_close_to_tell": 3}, "mean_difference": -0.333, "mean_absolute_difference_as_percent_of_the_mean_size": 19.7, "mean_absolute_difference_in_changes_between_members_as_percent_of_their_mean_size": null}, "HSE06 against r²SCAN+rVV10": {"on_each_member's_sign": {"agree": 3, "disagree": 0}, "on_each_pair's_order": {"agree": 0, "disagree": 0, "too_close_to_tell": 3}, "mean_difference": -0.333, "mean_absolute_difference_as_percent_of_the_mean_size": 19.7, "mean_absolute_difference_in_changes_between_members_as_percent_of_their_mean_size": null}}}, {"quantity": "the film's energy over the compound's usual crystal, in meV per cation", "methods_and_checks": ["Single points, in VASP unless another code is named, on r²SCAN+rVV10 structures that the learned potential PET-MAD searched, at 0 K with static nuclei. One-shot HSE06 is HSE06's energy and levels on r²SCAN+rVV10's orbitals, without self-consistency. r²SCAN+rVV10's bare surface energies, as means over Wulff shapes, against 17 measured on oxides, nearly all by calorimetry on powders: 28% off on average (our mark is 25%), and 7 are too large in size; the changes between them are 79% off (mark 50%), and 37 of 49 go the right way. This missed our marks. The measurements disagree too: monoclinic ZrO2 has 3.45 J/m² by its heat of solution (Radha et al., 2009), and 1.93 by that of adsorbing water (Drazin and Castro, 2015). r²SCAN+rVV10's shifts of the outer atoms, against 18 from diffraction on TiO2, Al2O3, MgO and ZnO: 64% off on average (our mark is 40%), and 12 are too large in size; 16 of 18 have the right sign. This missed our marks. A search with twice the effort, from another seed, found a lower form, by over 0.02 J/m², in 0 of 40 bare films that keep their phase. The largest gain was 0.00 J/m², or 0% of their mean surface energy. The records give the forms so found, but a film with no such start may have missed as much."], "members": [{"member": "1×1", "r²SCAN+rVV10": 466.4, "r²SCAN": 404.7, "PBEsol": 385.7, "LDA": 455.2, "one-shot HSE06": 374.6, "HSE06": 374.4}, {"member": "1×2", "r²SCAN+rVV10": 466.3, "r²SCAN": 404.6, "PBEsol": 385.7, "LDA": 455.2, "one-shot HSE06": 374.2, "HSE06": 374.0}, {"member": "2×1", "r²SCAN+rVV10": 466.3, "r²SCAN": 404.6, "PBEsol": 385.7, "LDA": 455.4, "one-shot HSE06": 374.5, "HSE06": 374.4}], "agreement": {"margin": 3.0, "all methods": {"on_each_member's_sign": {"agree": 3, "disagree": 0}, "on_each_pair's_order": {"agree": 0, "disagree": 0, "too_close_to_tell": 3}}, "r²SCAN against r²SCAN+rVV10": {"on_each_member's_sign": {"agree": 3, "disagree": 0}, "on_each_pair's_order": {"agree": 0, "disagree": 0, "too_close_to_tell": 3}, "mean_difference": -61.7, "mean_absolute_difference_as_percent_of_the_mean_size": 13.2, "mean_absolute_difference_in_changes_between_members_as_percent_of_their_mean_size": null}, "PBEsol against r²SCAN+rVV10": {"on_each_member's_sign": {"agree": 3, "disagree": 0}, "on_each_pair's_order": {"agree": 0, "disagree": 0, "too_close_to_tell": 3}, "mean_difference": -80.6, "mean_absolute_difference_as_percent_of_the_mean_size": 17.3, "mean_absolute_difference_in_changes_between_members_as_percent_of_their_mean_size": null}, "LDA against r²SCAN+rVV10": {"on_each_member's_sign": {"agree": 3, "disagree": 0}, "on_each_pair's_order": {"agree": 0, "disagree": 0, "too_close_to_tell": 3}, "mean_difference": -11.1, "mean_absolute_difference_as_percent_of_the_mean_size": 2.4, "mean_absolute_difference_in_changes_between_members_as_percent_of_their_mean_size": null}, "one-shot HSE06 against r²SCAN+rVV10": {"on_each_member's_sign": {"agree": 3, "disagree": 0}, "on_each_pair's_order": {"agree": 0, "disagree": 0, "too_close_to_tell": 3}, "mean_difference": -91.9, "mean_absolute_difference_as_percent_of_the_mean_size": 19.7, "mean_absolute_difference_in_changes_between_members_as_percent_of_their_mean_size": null}, "HSE06 against r²SCAN+rVV10": {"on_each_member's_sign": {"agree": 3, "disagree": 0}, "on_each_pair's_order": {"agree": 0, "disagree": 0, "too_close_to_tell": 3}, "mean_difference": -92.1, "mean_absolute_difference_as_percent_of_the_mean_size": 19.7, "mean_absolute_difference_in_changes_between_members_as_percent_of_their_mean_size": null}}}, {"quantity": "the film's gap, in eV", "methods_and_checks": ["Single points, in VASP unless another code is named, on r²SCAN+rVV10 structures that the learned potential PET-MAD searched, at 0 K with static nuclei. One-shot HSE06 is HSE06's energy and levels on r²SCAN+rVV10's orbitals, without self-consistency. The crystals' ionisation energies in HSE06, one-shot or self-consistent, against 9 from photoemission on oxides and GaN: 7% off on average (our mark is 10%), and 3 are too large in size; the changes between them are 71% off (mark 50%), and 24 of 27 go the right way. This missed our marks. A search with twice the effort, from another seed, found a lower form, by over 0.02 J/m², in 0 of 40 bare films that keep their phase. The largest gain was 0.00 J/m², or 0% of their mean surface energy. The records give the forms so found, but a film with no such start may have missed as much. One-shot gaps are wider than self-consistent ones by 10% in TiO2, 32% in CeO2, and within 5% of them in our other compounds that had both."], "members": [{"member": "1×1", "r²SCAN+rVV10": 4.12, "one-shot HSE06": 5.33, "HSE06": 5.24}, {"member": "1×2", "r²SCAN+rVV10": 4.12, "one-shot HSE06": 5.33, "HSE06": 5.24}, {"member": "2×1", "r²SCAN+rVV10": 4.11, "one-shot HSE06": 5.33, "HSE06": 5.24}], "agreement": {"margin": 0.05, "all methods": {"on_each_member's_sign": {"agree": 3, "disagree": 0}, "on_each_pair's_order": {"agree": 0, "disagree": 0, "too_close_to_tell": 3}}, "one-shot HSE06 against r²SCAN+rVV10": {"on_each_member's_sign": {"agree": 3, "disagree": 0}, "on_each_pair's_order": {"agree": 0, "disagree": 0, "too_close_to_tell": 3}, "mean_difference": 1.21, "mean_absolute_difference_as_percent_of_the_mean_size": 29.5, "mean_absolute_difference_in_changes_between_members_as_percent_of_their_mean_size": null}, "HSE06 against r²SCAN+rVV10": {"on_each_member's_sign": {"agree": 3, "disagree": 0}, "on_each_pair's_order": {"agree": 0, "disagree": 0, "too_close_to_tell": 3}, "mean_difference": 1.12, "mean_absolute_difference_as_percent_of_the_mean_size": 27.3, "mean_absolute_difference_in_changes_between_members_as_percent_of_their_mean_size": null}}}, {"quantity": "the crystal's ionisation energy through the film's faces, as their mean, in eV", "methods_and_checks": ["Single points, in VASP unless another code is named, on r²SCAN+rVV10 structures that the learned potential PET-MAD searched, at 0 K with static nuclei. One-shot HSE06 is HSE06's energy and levels on r²SCAN+rVV10's orbitals, without self-consistency. The crystals' ionisation energies in HSE06, one-shot or self-consistent, against 9 from photoemission on oxides and GaN: 7% off on average (our mark is 10%), and 3 are too large in size; the changes between them are 71% off (mark 50%), and 24 of 27 go the right way. This missed our marks. A search with twice the effort, from another seed, found a lower form, by over 0.02 J/m², in 0 of 40 bare films that keep their phase. The largest gain was 0.00 J/m², or 0% of their mean surface energy. The records give the forms so found, but a film with no such start may have missed as much. One-shot gaps are wider than self-consistent ones by 10% in TiO2, 32% in CeO2, and within 5% of them in our other compounds that had both."], "members": [{"member": "1×1", "r²SCAN+rVV10": 8.16, "one-shot HSE06": 8.89, "HSE06": 8.91}, {"member": "1×2", "r²SCAN+rVV10": 8.17, "one-shot HSE06": 8.9, "HSE06": 8.91}, {"member": "2×1", "r²SCAN+rVV10": 8.17, "one-shot HSE06": 8.9, "HSE06": 8.91}], "agreement": {"margin": 0.05, "all methods": {"on_each_member's_sign": {"agree": 3, "disagree": 0}, "on_each_pair's_order": {"agree": 0, "disagree": 0, "too_close_to_tell": 3}}, "one-shot HSE06 against r²SCAN+rVV10": {"on_each_member's_sign": {"agree": 3, "disagree": 0}, "on_each_pair's_order": {"agree": 0, "disagree": 0, "too_close_to_tell": 3}, "mean_difference": 0.73, "mean_absolute_difference_as_percent_of_the_mean_size": 8.9, "mean_absolute_difference_in_changes_between_members_as_percent_of_their_mean_size": null}, "HSE06 against r²SCAN+rVV10": {"on_each_member's_sign": {"agree": 3, "disagree": 0}, "on_each_pair's_order": {"agree": 0, "disagree": 0, "too_close_to_tell": 3}, "mean_difference": 0.743, "mean_absolute_difference_as_percent_of_the_mean_size": 9.1, "mean_absolute_difference_in_changes_between_members_as_percent_of_their_mean_size": null}}}, {"quantity": "the mean surface stress, in N/m", "methods_and_checks": ["Single points, in VASP unless another code is named, on r²SCAN+rVV10 structures that the learned potential PET-MAD searched, at 0 K with static nuclei. One-shot HSE06 is HSE06's energy and levels on r²SCAN+rVV10's orbitals, without self-consistency. It hasn't been checked against measurements. A search with twice the effort, from another seed, found a lower form, by over 0.02 J/m², in 0 of 40 bare films that keep their phase. The largest gain was 0.00 J/m², or 0% of their mean surface energy. The records give the forms so found, but a film with no such start may have missed as much."], "members": [{"member": "1×1", "r²SCAN+rVV10": 2.83}, {"member": "1×2", "r²SCAN+rVV10": 2.84}, {"member": "2×1", "r²SCAN+rVV10": 2.86}]}]}